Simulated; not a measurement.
{"formula": "TiVMn2", "space_group": "Fm-3m", "property": "plasma frequency and Fermi velocity", "method": {"name": "r²SCAN", "program": "The DFT code and BoltzTraP2 26.3.1", "known_error": "In our tests on 28 metals, its plasma frequencies missed the measured ones by 13% in the median and were mostly too high, most of all in the magnets Fe and FeSn, at 1.7 and 2.6 times the measured."}, "notes": ["BoltzTraP2 interpolated the bands from 145 irreducible k-points. The sums over the Fermi surface are at 300 K, without spin–orbit coupling. The plasma frequency is Drude's, unscreened. All electrons are taken to have one mean free path λ, which isn't calculated. Correlations that make electrons heavier are left out.", "These are the figures of the magnetic order that is given, and can change much with that order.", "The remaining notes are on the crystal's structure and ground state.", "r²SCAN can give a metal moments that are too large, or that the real one lacks, and can choose the wrong order."], "structure": {"cell": {"a": 5.932}, "sites": [["Ti", "4a", 0, 0, 0], ["V", "4b", 0.5, 0.5, 0.5], ["Mn", "8c", 0.25, 0.25, 0.25]], "relaxed_in": "r²SCAN", "starting_structure": "a calculated one from the Open Quantum Materials Database"}, "values": {"plasma_frequency_eV": 4.93, "rms_fermi_velocity_1e5_m_per_s": 4.29, "resistivity_times_mean_free_path_1e-16_ohm_m2": 9.7, "spin_polarisation_of_current_percent": -40}, "ground_state": {"method": "r²SCAN", "program": "dft", "energy_above_hull_meV_per_atom": 22, "magnetic_order": "ferrimagnetic"}, "notes_on_the_results": {"notes": ["The mean plasma frequency is 2.70 eV for the majority spin and 4.13 eV for the minority spin, which add in squares. In these sums the two spins have 0.11 and 0.55 states per eV and atom, with root-mean-square velocities of 5.74 and 3.94 × 10⁵ m/s. With one relaxation time, the current's spin polarisation is 40%, in favour of the minority spin.", "The remaining notes are on the crystal's structure and ground state.", "Another structure of this formula, one from OQMD in space group P4/mmm, lies 17 meV per atom below the crystal."]}, "run_times": {"this_property": ["r²SCAN single point with band energies, 3 runs (4 atoms, 16×16×16 k-mesh, spin-polarised): from 14 s (bands at 56 k-points) to 22 s (bands at 320 k-points) on 4 vCPUs (AMD EPYC), summing to 53 s.", "BoltzTraP2, band interpolation and Boltzmann transport, 2 runs (4 atoms, 9 bands): 17 s (145 irreducible k-points) and 18 s (56 irreducible k-points) on 4 vCPUs (AMD EPYC).", "Together these used 5.9 vCPU-minutes."]}}